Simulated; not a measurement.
{"formula": "Sc2Au3In", "space_group": "P-3m1", "property": "orbital make-up of the electronic states", "method": {"name": "r²SCAN, with Löwdin's projections of the states", "program": "our DFT code", "known_error": "In our tests on 61 crystals, our DFT code and VASP agreed within 0.05 eV on a centre and 1 point on a share nine times in ten, but another choice of orbitals often changes a share by 10 to 60% of itself, and typically moves a centre by 0.1 eV, or by 0.3 for an early metal's d and 0.7 for a metal's p."}, "notes": ["Our DFT code projects the states on free atoms' orbitals, made orthogonal by Löwdin's method, and our own script averages over energy, so counts and shares are approximate.", "A shell's centre is the mean energy of the middle 80% of its filled states, over all its element's atoms, and its marks are the means around their 10% and 90% points. Its count includes its share of the bonds, so a formally empty shell has one too.", "Energies are from the Fermi level, and states are counted down to −12 eV, or −17 for Sc 3d, In 5s and In 5p. A shell may have gaps between its marks, so its centre is a mean and needn't be a level. Weight in a distant band can pull a mark far out, and the centre too.", "Densities of states are of both spins, and are converged to about 5%, except beside narrow peaks and in dips. Those at the Fermi level are averaged over about 0.1 eV, so beside a steep edge they take in its tail.", "The rest of the states lies in shells that aren't named, such as most elements' outer s, or in no orbital, as between the atoms. Most metals' empty p shells aren't projected on, so their neighbours' counts and shares take in part of that weight.", "The d shell of Sc is wide enough to take in part of the neighbours' states, so its weight in the filled states and at the Fermi level can be too high.", "These states are calculated without spin–orbit coupling, which would split Au 5d and In 5p."], "values": {"filled_shells": {"Sc 3d": {"electrons_per_atom": 1.9, "centre_eV": -2.59, "lower_mark_eV": -6.0, "upper_mark_eV": -0.3}, "Au 5d": {"electrons_per_atom": 9.6, "centre_eV": -5.17, "lower_mark_eV": -6.1, "upper_mark_eV": -4.0}, "In 5s": {"electrons_per_atom": 1.3, "centre_eV": -6.09, "lower_mark_eV": -8.6, "upper_mark_eV": -1.7}, "In 5p": {"electrons_per_atom": 2.7, "centre_eV": -3.33, "lower_mark_eV": -6.7, "upper_mark_eV": -0.6}}, "states_at_the_fermi_level_per_eV_per_atom": 0.53, "mean_states_per_eV_per_atom_in_ranges_from_the_fermi_level": {"−1.5 to 0 eV": 0.44, "−0.3 to 0 eV": 0.45, "0 to 0.3 eV": 0.58, "0 to 1.5 eV": 0.63}, "shares_at_the_fermi_level_percent": {"Sc 3d": 56, "In 5p": 14, "Au 5d": 8, "In 5s": 1, "the rest": 21}, "states_at_the_fermi_level_per_eV_per_atom_of_its_element": {"Sc 3d": 0.88, "Au 5d": 0.084, "In 5s": 0.036, "In 5p": 0.45}}, "structure": {"cell": {"a": 4.764, "c": 11.807}, "sites": [["Sc", "1a", 0, 0, 0], ["Sc", "1b", 0, 0, 0.5], ["Sc", "2d", "1/3", "2/3", 0.1781], ["Au", "2c", 0, 0, 0.2381], ["Au", "2d", "1/3", "2/3", 0.4223], ["Au", "2d", "1/3", "2/3", 0.9387], ["In", "2d", "1/3", "2/3", 0.6698]], "relaxed_in": "r²SCAN", "starting_structure": "a calculated one from the Alexandria database"}, "ground_state": {"method": "r²SCAN", "program": "our DFT code", "energy_above_hull_meV_per_atom": 53, "magnetic_order": "none"}, "notes_on_the_results": {"notes": ["Within 1.5 eV of the Fermi level the density of states, per eV and atom and averaged over about 0.1 eV, is highest (1.17) at the upper end of that range. Within 1.5 eV of the Fermi level it is lowest (0.30) at the lower end of that range."]}, "run_times": {"this_property": ["Our DFT code, r²SCAN single point with density of states (12 atoms, 243 k-points, 1,536-point k-mesh for the density of states): 28 s on 16 vCPUs (AMD EPYC)."]}}